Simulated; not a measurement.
{"series": "Capture at the levels of As_Si–C_O in α-quartz SiO₂", "what_changes": "the charge", "about": "These values are gathered from the members' own records, and the series may have further members that aren't given here. A pair of members is compared in the methods that have both. The methods disagree on it if two put it in opposite orders, each by more than any stated margin, and it's otherwise too close to tell if one is within that margin. Signs are counted likewise. A percentage is null where the mean size is within the margin. Agreement between methods doesn't show that they're right.", "quantities": [{"quantity": "the level above the valence band, in eV", "methods_and_checks": ["DFT, in supercells of 120 to 224 sites, with the screened hybrid HSE06, r²SCAN with 1/ε∞ of exact exchange (DD-r²SCAN), the middle-range hybrid HISS and plain r²SCAN. Each has its own band edges and its own curves, along the line between the two charges' minima. A small v is a vacancy. HSE06's levels passed their lab check, missing 55 measured ones, mostly in Si, Ge and GaN, by 0.13 eV on average (10% of the gap), while HISS's and r²SCAN's failed it. HSE06's differences within a host missed by 0.14 eV, nearly their own mean size, its only three in oxides were about 0.4 eV too shallow, and no gate oxide or silicon nitride was checked."], "members": [{"member": "(+2/+1)", "note": "Its own record has further notes. In As_Si–C_O(+2), C has left its site. In As_Si–C_O(+2), As has left its site. In As_Si–C_O(+1), As has left its site. The search for starts, in HSE06 or r²SCAN, met a state well under its own lowest As_Si–C_O(+2), at this charge or another, in which the host had rearranged further or another defect had formed. That state wasn't taken as a start. The search for starts, in HSE06 or r²SCAN, met a state well under its own lowest As_Si–C_O(+1), at this charge or another, in which the host had rearranged further or another defect had formed. That state wasn't taken as a start.", "HSE06": 1.01, "DD-r²SCAN": 2.5, "HISS": 1.49, "r²SCAN": 0.3}, {"member": "(+1/0)", "note": "Its own record has further notes. In As_Si–C_O(+1), As has left its site. In As_Si–C_O(0), As has left its site. The search for starts, in HSE06 or r²SCAN, met a state well under its own lowest As_Si–C_O(+1), at this charge or another, in which the host had rearranged further or another defect had formed. That state wasn't taken as a start.", "HSE06": 3.0, "DD-r²SCAN": 4.48, "HISS": 3.58, "r²SCAN": 2.09}, {"member": "(0/-1)", "note": "Its own record has further notes. In As_Si–C_O(0), As has left its site. In As_Si–C_O(-1), C has left its site. In As_Si–C_O(-1), As has left its site.", "HSE06": 5.26, "DD-r²SCAN": 7.12, "HISS": 6.06, "r²SCAN": 4.39}], "agreement": {"margin": 0.03, "all methods": {"on_each_member's_sign": {"agree": 3, "disagree": 0}, "on_each_pair's_order": {"agree": 3, "disagree": 0}}, "DD-r²SCAN against HSE06": {"on_each_member's_sign": {"agree": 3, "disagree": 0}, "on_each_pair's_order": {"agree": 3, "disagree": 0}, "mean_difference": 1.61, "mean_absolute_difference_as_percent_of_the_mean_size": 52.1, "mean_absolute_difference_in_changes_between_members_as_percent_of_their_mean_size": 8.9}, "HISS against HSE06": {"on_each_member's_sign": {"agree": 3, "disagree": 0}, "on_each_pair's_order": {"agree": 3, "disagree": 0}, "mean_difference": 0.62, "mean_absolute_difference_as_percent_of_the_mean_size": 20.1, "mean_absolute_difference_in_changes_between_members_as_percent_of_their_mean_size": 7.5}, "r²SCAN against HSE06": {"on_each_member's_sign": {"agree": 3, "disagree": 0}, "on_each_pair's_order": {"agree": 3, "disagree": 0}, "mean_difference": -0.83, "mean_absolute_difference_as_percent_of_the_mean_size": 26.9, "mean_absolute_difference_in_changes_between_members_as_percent_of_their_mean_size": 4.7}}}, {"quantity": "the mean of the two charges' relaxation energies, in eV", "methods_and_checks": ["DFT, in supercells of 120 to 224 sites, with the screened hybrid HSE06, r²SCAN with 1/ε∞ of exact exchange (DD-r²SCAN), the middle-range hybrid HISS and plain r²SCAN. Each has its own band edges and its own curves, along the line between the two charges' minima. A small v is a vacancy. These missed their lab check: 20 in HSE06, mostly in GaN, were too large by 0.17 eV on average (53% of their mean), as an offset and not a factor, though changes within a host were good to 28%."], "members": [{"member": "(+2/+1)", "note": "Its own record has further notes. In As_Si–C_O(+2), C has left its site. In As_Si–C_O(+2), As has left its site. In As_Si–C_O(+1), As has left its site.", "HSE06": 1.34, "DD-r²SCAN": 1.5, "HISS": 1.47, "r²SCAN": 1.19}, {"member": "(+1/0)", "note": "Its own record has further notes. In As_Si–C_O(+1), As has left its site. In As_Si–C_O(0), As has left its site.", "HSE06": 1.43, "DD-r²SCAN": 1.53, "HISS": 1.51, "r²SCAN": 1.35}, {"member": "(0/-1)", "note": "Its own record has further notes. In As_Si–C_O(0), As has left its site. In As_Si–C_O(-1), C has left its site. In As_Si–C_O(-1), As has left its site.", "HSE06": 1.22, "DD-r²SCAN": 1.28, "HISS": 1.27, "r²SCAN": 1.2}], "agreement": {"margin": 0.03, "all methods": {"on_each_member's_sign": {"agree": 3, "disagree": 0}, "on_each_pair's_order": {"disagree": 0}}, "DD-r²SCAN against HSE06": {"on_each_member's_sign": {"agree": 3, "disagree": 0}, "on_each_pair's_order": {"disagree": 0}, "mean_difference": 0.107, "mean_absolute_difference_as_percent_of_the_mean_size": 8.0, "mean_absolute_difference_in_changes_between_members_as_percent_of_their_mean_size": 47.6}, "HISS against HSE06": {"on_each_member's_sign": {"agree": 3, "disagree": 0}, "on_each_pair's_order": {"agree": 3, "disagree": 0}, "mean_difference": 0.0867, "mean_absolute_difference_as_percent_of_the_mean_size": 6.5, "mean_absolute_difference_in_changes_between_members_as_percent_of_their_mean_size": 38.1}, "r²SCAN against HSE06": {"on_each_member's_sign": {"agree": 3, "disagree": 0}, "on_each_pair's_order": {"disagree": 0}, "mean_difference": -0.0833, "mean_absolute_difference_as_percent_of_the_mean_size": 6.3, "mean_absolute_difference_in_changes_between_members_as_percent_of_their_mean_size": 61.9}}}, {"quantity": "the classical barrier to capturing an electron, in eV, where the level is in the gap and the curves give one under 2.5", "methods_and_checks": ["DFT, in supercells of 120 to 224 sites, with the screened hybrid HSE06, r²SCAN with 1/ε∞ of exact exchange (DD-r²SCAN), the middle-range hybrid HISS and plain r²SCAN. Each has its own band edges and its own curves, along the line between the two charges' minima. A small v is a vacancy. These missed their lab check: half of 16 in HSE06 were 0.12 to 2.3 eV where the measured activation energy is under 0.09, so a high one doesn't show that the real capture is slow."], "members": [{"member": "(+2/+1)", "note": "Its own record has further notes. In As_Si–C_O(+2), C has left its site. In As_Si–C_O(+2), As has left its site. In As_Si–C_O(+1), As has left its site. HSE06's is over 2.5."}, {"member": "(+1/0)", "note": "Its own record has further notes. In As_Si–C_O(+1), As has left its site. In As_Si–C_O(0), As has left its site."}, {"member": "(0/-1)", "note": "Its own record has further notes. In As_Si–C_O(0), As has left its site. In As_Si–C_O(-1), C has left its site. In As_Si–C_O(-1), As has left its site."}]}, {"quantity": "the classical barrier to capturing a hole, in eV, where the level is in the gap and the curves give one under 2.5", "methods_and_checks": ["DFT, in supercells of 120 to 224 sites, with the screened hybrid HSE06, r²SCAN with 1/ε∞ of exact exchange (DD-r²SCAN), the middle-range hybrid HISS and plain r²SCAN. Each has its own band edges and its own curves, along the line between the two charges' minima. A small v is a vacancy. These missed their lab check: half of 16 in HSE06 were 0.12 to 2.3 eV where the measured activation energy is under 0.09, so a high one doesn't show that the real capture is slow."], "members": [{"member": "(+2/+1)", "note": "Its own record has further notes. In As_Si–C_O(+2), C has left its site. In As_Si–C_O(+2), As has left its site. In As_Si–C_O(+1), As has left its site.", "HSE06": 0.01, "HISS": 0.01}, {"member": "(+1/0)", "note": "Its own record has further notes. In As_Si–C_O(+1), As has left its site. In As_Si–C_O(0), As has left its site."}, {"member": "(0/-1)", "note": "Its own record has further notes. In As_Si–C_O(0), As has left its site. In As_Si–C_O(-1), C has left its site. In As_Si–C_O(-1), As has left its site. HSE06's is over 2.5. r²SCAN's rests on an extended curve."}]}]}